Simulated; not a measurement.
{"reaction": "Mo(O)HCl2 → MoOCl + HCl", "what": "Reductive elimination of H–Cl from dichlorohydridooxomolybdenum, in the gas", "about": "Each species is calculated as one uncharged molecule in vacuum, in its lowest form found, whatever its form in a real solid, liquid or vapour. Molecules are chosen to fill series, and some have never been made.", "series": ["Reductive elimination of H–X from Mo(O)HX2, in the gas"], "method": {"program": "The DFT code, in Gaussian basis sets, with all electrons and scalar relativity (X2C).", "structures": "Shapes, conformers and spins were searched with the learned potential OrbMol-v2. The lowest few of each spin were then relaxed in PBE0-D3(BJ), which also gave the harmonic vibrations. That used x2c-TZVPPall on C and H, and the energies' basis on other atoms.", "energies": "Single points on those structures, each with a search for lower electronic states, in x2c-TZVPPall (quadruple zeta from K on) with added diffuse functions, and with no counterpoise correction. Open shells are unrestricted, and so is a singlet where that lowers it. Each species has the spin that is lowest in ωB97M-V, which is the main method. ωB97M(2) is a double hybrid. Its second-order term can fail badly for a partly filled d shell, above all in the first row.", "CCSD(T)": "On restricted Hartree–Fock orbitals, in x2c-TZVPPall, plus MP2's change on going to x2c-QZVPPall with added diffuse functions. Hf to Hg instead have cc-pwCVTZ-PP and cc-pwCVQZ-PP, with core potentials. The valence is correlated, with any shells just under it, and the rest is frozen. It isn't extrapolated to a complete basis. Where CCSD(T)'s reference wasn't Hartree–Fock's lowest determinant, both runs of MP2 kept that reference, by maximum overlap. ", "thermal_terms": "An ideal gas at 1 bar, of rigid rotors with PBE0-D3(BJ)'s unscaled harmonic vibrations. The entropy of modes under about 100 cm⁻¹ is damped by Grimme's formula. Only one conformer counts, so entropies and free energies of floppy molecules are rough. All the methods share these terms, and the spin–orbit shift.", "charges_and_bond_orders": "Intrinsic charges and spin populations come from the DFT code's own form of intrinsic atomic orbitals, and bond orders are Wiberg–Mayer indices in similar orbitals.", "spin_orbit_coupling": "Its shift is that of self-consistent two-component PBE0, in a triple-zeta basis with spin–orbit core potentials on heavy atoms. A light degenerate radical has its first-order lowering instead, and a free F, Cl or Br atom has its hydride's shift plus that lowering (an atom's from the DFT code's built-in PBE atom)."}, "check_against_measurements": "This reaction counts as unchecked, as the check had too few cases like it. On 16 measured enthalpies of reductive elimination (of H2, CH4, SiH4 or a halogen, mostly from groups 13 and 14), ωB97M-V is off by a mean of 11 kJ/mol (3.7%), and passes the marks that were set beforehand.", "check_of_the_search": "Of 139 random reactions that were searched again, with 2.5 times the effort and other random starts, 0 of 263 species and 2 of 32 saddles came out over 4 kJ/mol lower. The largest fall in a barrier was 41 kJ/mol (13%). The reaction enthalpies moved by a mean of 0.1 kJ/mol (0.04%). That leaves out 1 whose repeat hadn't ended.", "doubts": ["Some of these results are doubtful; see the notes after them."], "products_less_reactants": {"enthalpy_at_298_K_kJ_per_mol": {"ωB97M-V": 240.0, "PBE0-D3(BJ)": 242.7, "r²SCAN-D4": 262.1, "ωB97M(2)": 245.9, "CCSD(T)": 240.1}, "agreement": "The 5 values agree on its sign. They span 22 kJ/mol, or 9% of ωB97M-V's.", "its_parts_kJ_per_mol": {"ωB97M-V electronic energy": 242.4, "spin–orbit shift": -0.2, "PBE0-D3(BJ) zero-point energy": -5.6, "heating to 298 K": 3.5}, "PBE0-D3(BJ)_entropy_at_298_K_J_per_mol_K": 146, "ωB97M-V_Gibbs_energy_at_1_bar_kJ_per_mol": {"298 K": 197, "500 K": 167, "700 K": 138}, "D3(BJ)_dispersion's_part_of_PBE0's_value_kJ_per_mol": 7.7}, "barrier": {"path": "One step, in the reactant's spin, in which a hydrogen moves from the centre to the ligand, which leaves. No other mechanism was searched, and one may be faster. No saddle in the product's spin was searched, nor the crossing to it, so the real rate may be higher or lower by powers of ten.", "search": "It's the lowest found in 16 tries with the learned potential OrbMol-v2, refined in PBE0-D3(BJ). It was followed downhill to both sides in PBE0-D3(BJ) too. ", "check_against_measurements": "This reaction counts as unchecked, as the check had too few cases like it. A check on 9 measured activation energies (of β-hydride elimination from alkyls of B, Al and Ga, and of the decay of SiH4, Si2H6 and GeH4) missed its marks, as only 5 gave a saddle in PBE0. With ωB97M-V added for such saddles, 9 of the same cases give one, and ωB97M-V is off by a mean of 10 kJ/mol (6.3%), and most on Si2H6, whose saddle lies under its products. Its changes between like molecules are 83% off, and too few are clear for a verdict.", "notes": ["The saddle is a doublet, and leads to products of that spin or to their complex. Reaching the quartet product needs a change of spin, and a saddle in that spin may lie lower.", "In enthalpy the saddle lies below the separate products, so parting those takes more than this barrier."], "from_the_separate_reactants_to_the_saddle_without_tunnelling": {"enthalpy_at_298_K_kJ_per_mol": {"ωB97M-V": 207.2, "PBE0-D3(BJ)": 223.4, "r²SCAN-D4": 242.7, "ωB97M(2)": 216.0, "CCSD(T)": 220.7}, "agreement": "The 5 values agree on its sign. They span 36 kJ/mol, or 17% of ωB97M-V's.", "its_parts_kJ_per_mol": {"ωB97M-V electronic energy": 210.5, "spin–orbit shift": -0.6, "PBE0-D3(BJ) zero-point energy": -3.5, "heating to 298 K": 0.8}, "PBE0-D3(BJ)_entropy_at_298_K_J_per_mol_K": 13, "ωB97M-V_Gibbs_energy_at_1_bar_kJ_per_mol": {"298 K": 203, "500 K": 201, "700 K": 200}, "D3(BJ)_dispersion's_part_of_PBE0's_value_kJ_per_mol": 0.8}, "saddle_in_PBE0-D3(BJ)": {"imaginary_wavenumber_cm⁻¹": 894, "breaking": [{"bond": "Mo–H", "length_Å": 2.614, "order": 0.15}, {"bond": "Mo–Cl", "length_Å": 2.412, "order": 0.47}], "forming": [{"bond": "Cl–H", "length_Å": 1.324, "order": 0.8}], "moving_hydrogen's_intrinsic_charge_e": 0.22, "centre's_intrinsic_charge_e": 0.75, "atoms_Å": "Mo 0.000 0.000 0.000; O 0.927 -1.125 -0.745; H 1.599 1.521 1.400; Cl 0.943 0.631 2.128; Cl -1.956 0.796 -0.848"}}, "rates": {"method": "Transition-state theory for this one path, with no tunnelling or recrossing. It's capped where the step or its reverse would outrun the collisions of hard spheres 5 Å across. No saddle in the product's spin was searched, nor the crossing to it, so the real rate may be higher or lower by powers of ten. It's the forward rate alone, in the high-pressure limit, so a small molecule at a reactor's pressure can be far slower, and a surface far faster. The rates aren't checked against measurements, and an error of 10 kJ/mol changes one 8-fold at 300 °C. The methods share their entropies, whose error can be tenfold too, and isn't in the spread.", "200 °C": {"log10_of_the_rate_per_s": {"ωB97M-V": -9.3, "PBE0-D3(BJ)": -11.1, "r²SCAN-D4": -13.2, "ωB97M(2)": -10.3, "CCSD(T)": -10.8}, "spread_across_methods_in_powers_of_ten": 3.9, "in_ωB97M-V": {"set_by": "the saddle", "ΔH_kJ_per_mol": 207, "log10_of_the_prefactor_of_exp(−ΔH/RT)_per_s": 13.5}}, "300 °C": {"log10_of_the_rate_per_s": {"ωB97M-V": -5.2, "PBE0-D3(BJ)": -6.7, "r²SCAN-D4": -8.5, "ωB97M(2)": -6.0, "CCSD(T)": -6.5}, "spread_across_methods_in_powers_of_ten": 3.2, "in_ωB97M-V": {"set_by": "the saddle", "ΔH_kJ_per_mol": 206, "log10_of_the_prefactor_of_exp(−ΔH/RT)_per_s": 13.5}}, "400 °C": {"log10_of_the_rate_per_s": {"ωB97M-V": -2.4, "PBE0-D3(BJ)": -3.7, "r²SCAN-D4": -5.2, "ωB97M(2)": -3.1, "CCSD(T)": -3.4}, "spread_across_methods_in_powers_of_ten": 2.8, "in_ωB97M-V": {"set_by": "the saddle", "ΔH_kJ_per_mol": 205, "log10_of_the_prefactor_of_exp(−ΔH/RT)_per_s": 13.5}}}, "species": [{"species": "Mo(O)HCl2", "name": "dichlorohydridooxomolybdenum", "formula": "HCl2MoO", "spin": "doublet", "⟨S²⟩_in_ωB97M-V": 0.756, "starts_relaxed": {"by the learned potential": 16, "by DFT, until clearly higher": 5}, "in_PBE0-D3(BJ)": {"bonds_to_the_centre": [{"ligand": "O", "count": 1, "distances_Å": {"Mo–O": 1.64}, "bond_order": 2.07, "relaxed_force_constant_N_per_m": 931, "ligand's_intrinsic_charge_e": -0.41}, {"ligand": "H", "count": 1, "distances_Å": {"Mo–H": 1.664}, "bond_order": 0.87, "relaxed_force_constant_N_per_m": 237, "ligand's_intrinsic_charge_e": -0.11}, {"ligand": "Cl", "count": 2, "distances_Å": {"Mo–Cl": 2.252}, "bond_order": 0.88, "relaxed_force_constant_N_per_m": 265, "ligand's_intrinsic_charge_e": -0.36}], "angles_degrees": {"Cl–Mo–Cl": [120], "Cl–Mo–H": [97], "Cl–Mo–O": [118], "H–Mo–O": [97]}, "centre's_charge_e": {"intrinsic": 1.23, "Bader": 2.02}, "centre's_intrinsic_spin_population": 0.97, "dipole_moment_D": 0.45, "highest_filled_level_eV": -7.47, "orbital_gap_eV": 3.9, "zero_point_energy_kJ_per_mol": 32.9, "entropy_at_298_K_J_per_mol_K": 342, "strongest_harmonic_infrared_bands_[cm⁻¹,km/mol]": [[149, 8], [401, 22], [454, 151], [1086, 171], [2021, 37]], "atoms_Å": "Mo 0.000 0.000 0.000; O 0.855 -1.080 -0.891; H 0.960 1.319 -0.329; Cl 0.280 -0.017 2.235; Cl -1.909 0.814 -0.874"}}, {"species": "MoOCl", "name": "chlorooxomolybdenum", "formula": "ClMoO", "spin": "quartet", "⟨S²⟩_in_ωB97M-V": 3.77, "spins_tried": ["doublet", "quartet"], "electronic_energies_of_other_low_spins_over_this_one_kJ_per_mol": {"broken-symmetry doublet (a mixture of spins, with ⟨S²⟩ = 1.40 in ωB97M-V)": {"ωB97M-V": 37.3, "PBE0-D3(BJ)": 48.6, "r²SCAN-D4": 44.7, "ωB97M(2)": 48.1}}, "starts_relaxed": {"by the learned potential": 18, "by DFT, until clearly higher": 6}, "in_PBE0-D3(BJ)": {"bonds_to_the_centre": [{"ligand": "O", "count": 1, "distances_Å": {"Mo–O": 1.661}, "bond_order": 2.1, "relaxed_force_constant_N_per_m": 827, "ligand's_intrinsic_charge_e": -0.49}, {"ligand": "Cl", "count": 1, "distances_Å": {"Mo–Cl": 2.282}, "bond_order": 0.8, "relaxed_force_constant_N_per_m": 237, "ligand's_intrinsic_charge_e": -0.47}], "angles_degrees": {"Cl–Mo–O": [136]}, "centre's_charge_e": {"intrinsic": 0.96, "Bader": 1.43}, "centre's_intrinsic_spin_population": 3.06, "dipole_moment_D": 1.53, "highest_filled_level_eV": -6.41, "orbital_gap_eV": 3.37, "zero_point_energy_kJ_per_mol": 9.4, "entropy_at_298_K_J_per_mol_K": 301, "strongest_harmonic_infrared_bands_[cm⁻¹,km/mol]": [[147, 5], [399, 59], [1022, 208]], "atoms_Å": "Mo 0.000 0.000 0.000; O 1.556 0.583 0.018; Cl -1.960 0.572 -1.020"}}, {"species": "HCl", "name": "hydrogen chloride", "formula": "HCl", "smiles": "Cl", "spin": "singlet"}], "notes_on_the_results": {"doubts": ["CCSD(T) is unsure for the saddle, whose T1 diagnostic is 0.053.", "The DFT code warned of the saddle in CCSD(T) (reference not lowest), so that method's value is less sure."]}, "run_times": ["search over shapes, conformers and spins, with the learned potential OrbMol-v2, 3 runs (2 to 5 atoms): 9 to 16 s each on 4 vCPUs (AMD EPYC).", "PBE0-D3(BJ) relaxations and vibrations, in the DFT code, 3 runs (2 to 5 atoms): 4 to 413 s each on 4 vCPUs (AMD EPYC).", "single points in four functionals, with PBE0's charges and bond orders, in the DFT code, 5 runs (2 to 5 atoms): 8 to 108 s each on 4 vCPUs (AMD EPYC).", "PBE0 single points without and with spin–orbit coupling, in the DFT code, 4 runs (2 to 5 atoms): 3 to 39 s each on 4 vCPUs (AMD EPYC).", "CCSD(T) in a triple-zeta basis, and MP2 in a quadruple-zeta one, in the DFT code, 4 runs (3 to 5 atoms): 27 to 262 s each on 8 vCPUs (AMD EPYC).", "CCSD(T) in a triple-zeta basis, and MP2 in a quadruple-zeta one, in the DFT code (2 atoms): 3 s on 4 vCPUs (AMD EPYC).", "search for the saddle point, with the learned potential OrbMol-v2 (5 atoms): 38 s on 4 vCPUs (AMD EPYC).", "PBE0-D3(BJ) saddle search and vibrations, in the DFT code (5 atoms): 375 s on 4 vCPUs (AMD EPYC)."]}